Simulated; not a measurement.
{"formula": "MnSiO3", "space_group": "P-1", "property": "band gap and magnetic moments under pressure", "method": {"name": "r²SCAN+U (U = 1.7 eV on Mn), from cells of slightly less and more volume with the shape and atoms relaxed, at 0 K", "program": "dft", "known_error": "In our tests of r²SCAN on nine mostly stiff crystals without moments, the gap's dE/d ln V was on average 1.0 eV from the measured one and its dE/dP 7 meV per GPa, though a soft crystal's error per GPa can be many times that, and those tests say nothing of a magnet's slopes."}, "notes": ["The remaining notes are on the crystal's structure and ground state.", "In our tests on oxides of divalent Mn or Ni, the gap in r²SCAN with a U was mostly too narrow, by up to 1.8 eV.", "r²SCAN+U can choose the wrong magnetic order, or give one to a crystal that really has none."], "caution": "Some of these results are doubtful; see the notes after them.", "structure": {"cell": {"a": 6.73, "b": 7.613, "c": 16.004, "alpha": 91.96, "beta": 96.12, "gamma": 94.8}, "sites": [["Mn", "2i", 0.0429, 0.0678, 0.1047], ["Mn", "2i", 0.0675, 0.5341, 0.606], ["Mn", "2i", 0.1595, 0.6146, 0.8059], ["Mn", "2i", 0.1725, 0.145, 0.3129], ["Mn", "2i", 0.1958, 0.6888, 0.0174], ["Mn", "2i", 0.2631, 0.2395, 0.5081], ["Mn", "2i", 0.3759, 0.8518, 0.2066], ["Si", "2i", 0.1205, 0.2065, 0.7517], ["Si", "2i", 0.2201, 0.8368, 0.4704], ["Si", "2i", 0.2412, 0.2878, 0.9342], ["Si", "2i", 0.3193, 0.9186, 0.663], ["Si", "2i", 0.3234, 0.4541, 0.1899], ["Si", "2i", 0.4227, 0.5413, 0.3807], ["Si", "2i", 0.4924, 0.8201, 0.9119], ["O", "2i", 0.0332, 0.6939, 0.4807], ["O", "2i", 0.0591, 0.1687, 0.9705], ["O", "2i", 0.0692, 0.3985, 0.7234], ["O", "2i", 0.0697, 0.922, 0.2253], ["O", "2i", 0.1379, 0.3059, 0.1933], ["O", "2i", 0.155, 0.7685, 0.6899], ["O", "2i", 0.1681, 0.0188, 0.4286], ["O", "2i", 0.1773, 0.4854, 0.9287], ["O", "2i", 0.2355, 0.1141, 0.6788], ["O", "2i", 0.2497, 0.3871, 0.3947], ["O", "2i", 0.2556, 0.8453, 0.9072], ["O", "2i", 0.2769, 0.6197, 0.1342], ["O", "2i", 0.2837, 0.2207, 0.8386], ["O", "2i", 0.3414, 0.8988, 0.5626], ["O", "2i", 0.3515, 0.0165, 0.1019], ["O", "2i", 0.3547, 0.48, 0.5773], ["O", "2i", 0.3794, 0.738, 0.4178], ["O", "2i", 0.4182, 0.5567, 0.2786], ["O", "2i", 0.448, 0.2651, 0.9958], ["O", "2i", 0.4612, 0.0717, 0.2862], ["O", "2i", 0.4946, 0.6535, 0.8422]], "relaxed_in": "r²SCAN+U (U = 1.7 eV on Mn)", "starting_structure": "a measured one from the Crystallography Open Database"}, "values": {"gap_slope_with_pressure_meV_per_GPa": null, "gap_slope_with_log_volume_eV": null, "least_direct_gap_slope_with_log_volume_eV": null, "log_moment_slope_with_log_volume": 0.05, "hydrostatic_bulk_modulus_GPa": 96.6}, "measured": ["Measured on Mn2Si2O6 (clinopyroxene P21/c): bulk modulus 102 GPa."], "ground_state": {"method": "r²SCAN+U", "program": "dft", "energy_above_hull_meV_per_atom": 0, "band_gap_eV": 3.22, "magnetic_order": "ferrimagnetic", "kind_of_order_is_decided_in_this_method": false}, "notes_on_the_results": {"notes": ["With 2% less and more volume (steps of 0.02 in ln V), and the shape and atoms relaxed, in the same magnetic order, the pressure changes by +2.07 and −1.79 GPa, which is a bulk modulus of 96.6 GPa. Each 1% of volume changes a by 0.36%, b by 0.26% and c by 0.42%, and the angles too.", "The r²SCAN+U gap changes by −4 meV when squeezed and by −28 meV when stretched. Those make no single slope. The squeezed side alone gives a dE/d ln V of 0.20 eV and the stretched side −1.42, and neither counts as a result.", "The least direct gap changes by −3 meV when squeezed and by −25 meV when stretched. Those make no single slope. The squeezed side alone gives a dE/d ln V of 0.14 eV and the stretched side −1.23, and neither counts as a result.", "The integral of the spin density's size, which is 0.98 μB per atom, changes by −0.11% when squeezed and by +0.10% when stretched, so d ln m/d ln V is 0.05.", "The remaining notes are on the crystal's structure and ground state.", "The magnetic order is undecided, since the lowest states are too close to rank with confidence."]}, "run_times": {"this_property": ["r²SCAN+U relaxation in a fixed cell, 11 runs (70 atoms, 60 k-points, spin-polarised): from 4.4 min (2 steps) to 14 min (5 steps) on 16 vCPUs, summing to 1.8 h.", "r²SCAN+U single point with band energies, 3 runs (70 atoms, 60 k-points, bands at 48 k-points, spin-polarised): 3.7 to 4.3 min each on 16 vCPUs (AMD EPYC), summing to 12 min.", "Together these used 31 vCPU-hours."]}}